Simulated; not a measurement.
{"formula": "WTeO6", "space_group": "P2_1/c", "property": "relaxed structure and formation energy", "method": {"name": "r²SCAN", "program": "our DFT code", "known_error": "On oxides and halides in our tests, it missed measured formation enthalpies by 0.07 eV per atom and volumes by 1% on average. Its competing phases and elements may have used any of our builds. Put on one zero, their energies agreed within 0.13 meV per atom in nine of ten, but about one magnetic run in fifty ended in another state."}, "notes": ["A learned potential took the relaxation's first steps, and DFT finished it. No distortion of lower symmetry was looked for, except any that an order of spins or orbitals brings, so the crystal may be unstable against one.", "The values with spin–orbit coupling rest on a further run, with no atom moved. All the others leave it out. In our tests on six compounds, our DFT code and VASP differed by 0.01 eV per atom on average in the coupling's effect on the formation energy.", "The hull is built from a list of measured and predicted phases of these elements, in the same method. Most of those were relaxed by a learned potential and then loosely by DFT, which in a few left the potential's cell as it was.", "In our tests the cohesive energies of 22 transition metals missed by 0.4 eV per atom on average, and a compound carries its elements' errors in proportion.", "A label such as O1 counts that element's sites, in the structure's order.", "The formation energy is relative to bcc W, trigonal Te and O₂ molecules.", "The relaxed crystal is itself among the listed phases, one from the Materials Project.", "The gap in r²SCAN is typically 20 to 30% too narrow, by our tests."], "values": {"formation_energy_eV_per_atom": -1.597, "energy_above_hull_meV_per_atom": 25, "cohesive_energy_eV_per_atom": 5.01, "band_gap_eV": 2.37, "gap_is_direct": true, "least_direct_gap_eV": 2.37, "density_g_per_cm3": 6.86, "volume_Å3_per_atom": 12.32, "magnetic_order": "none", "formation_energy_with_spin_orbit_eV_per_atom": -1.58, "band_gap_with_spin_orbit_eV": 2.36, "least_direct_gap_with_spin_orbit_eV": 2.36, "dimensions_of_bonding": 3, "is_polar": false, "nearest_neighbours_Å": {"W–O": 1.89, "Te–O": 1.9}, "neighbours": {"W": "6 O (2 at 1.89 and 4 at 1.90 Å) [WO₆ octahedron]", "Te": "6 O at 1.90 Å [TeO₆ octahedron]", "O1": "1 W at 1.90 Å and 1 Te at 1.90 Å (W–O–Te 150°)", "O2": "1 W at 1.89 Å and 1 Te at 1.90 Å (W–O–Te 150°)", "O3": "1 Te at 1.90 Å and 1 W at 1.90 Å (Te–O–W 150°)"}, "lowest_mixture_of_other_formulas": [{"formula": "TeO3", "space_group": "R-3c", "share_of_atoms": 0.5, "formation_energy_eV_per_atom": -0.932, "structure_is_from": "the Materials Project"}, {"formula": "WO3", "space_group": "Pbcn", "share_of_atoms": 0.5, "formation_energy_eV_per_atom": -2.313, "structure_is_from": "the Materials Project"}], "energy_above_that_mixture_meV_per_atom": 25}, "structure": {"cell": {"a": 5.104, "b": 5.261, "c": 8.939, "beta": 124.81}, "sites": [["W", "2a", 0, 0, 0], ["Te", "2d", 0.5, 0, 0.5], ["O", "4e", 0.1543, 0.0154, 0.2499], ["O", "4e", 0.2486, 0.7044, 0.0481], ["O", "4e", 0.347, 0.203, 0.0471]], "relaxed_in": "r²SCAN", "before_relaxation": {"source": "a calculated one from the Materials Project", "space_group": "P2_1/c", "cell": {"a": 5.179, "b": 5.336, "c": 9.067, "beta": 124.82}, "sites": [["W", "2a", 0, 0, 0], ["Te", "2d", 0.5, 0, 0.5], ["O", "4e", 0.1516, 0.0168, 0.2507], ["O", "4e", 0.25, 0.7027, 0.0499], ["O", "4e", 0.3511, 0.2027, 0.0489]]}}, "notes_on_the_results": {"notes": ["Through its 6 O, W shares corners with 6 Te. Through its 6 O, Te shares corners with 6 W.", "Another structure of this formula, one from the Materials Project in space group R-3, lies 3 meV per atom below the crystal, which counts as a tie, and its volume is about 2% smaller.", "No moments survive from a start with parallel spins.", "The band gap is direct, at Γ."]}, "run_times": {"relaxation_and_ground_state": ["Our DFT code, r²SCAN single point (16 atoms, 60 k-points, spin-polarised): 17 s on 16 vCPUs (Intel Xeon).", "Our DFT code, r²SCAN single point, 2 runs (16 atoms): 5 s (36 k-points) and 11 s (200 k-points) on 4 vCPUs.", "Our DFT code, r²SCAN relaxation (16 atoms, 60 k-points, 6 steps): 12 s on 4 vCPUs (Intel Xeon 6975P-C).", "Our DFT code, r²SCAN single point with band energies, 2 runs (16 atoms, 60 k-points): 13 s (bands at 20 k-points) and 27 s (bands at 120 k-points) on 4 vCPUs (Intel Xeon).", "Our DFT code, r²SCAN+SOC single point with band energies (16 atoms, 36 k-points, bands at 13 k-points): 17 s on 4 vCPUs (Intel Xeon 6975P-C).", "Together these used 10 vCPU-minutes."]}}